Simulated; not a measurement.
{"formula": "Sc12Co5Te", "space_group": "Immm", "property": "relaxed structure and formation energy", "method": {"name": "r²SCAN", "program": "dft", "known_error": "On magnetic metals in our tests, it missed measured formation enthalpies by 0.08 eV per atom and volumes by 2% on average. Its competing phases and elements may have used any of our builds. Put on one zero, their energies agreed within 0.13 meV per atom in nine of ten, but about one magnetic run in fifty ended in another state."}, "notes": ["A learned potential took the relaxation's first steps, and DFT finished it. No distortion of lower symmetry was looked for, except any that an order of spins or orbitals brings, so the crystal may be unstable against one.", "The values with spin–orbit coupling rest on a further run, with no atom moved and the spins started along c. All the others leave it out.", "The hull is built from a list of measured and predicted phases of these elements, in the same method. Most of those were relaxed by a learned potential and then loosely by DFT, which in a few left the potential's cell as it was.", "In our tests the cohesive energies of 22 transition metals missed by 0.4 eV per atom on average, and a compound carries its elements' errors in proportion.", "The states at the Fermi level are averaged over about 0.1 eV.", "A label such as Sc1 counts that element's sites, in the structure's order.", "The formation energy is relative to hcp Sc (ferromagnetic in r²SCAN, unlike the real metal; the moments lower that metal by about 40 meV per Sc atom), ferromagnetic fcc Co (lower in r²SCAN than its usual form) and trigonal Te.", "Our list of phases has no other structure of this formula, so none was compared.", "r²SCAN can give a metal moments that are too large, or that the real one lacks, and can choose the wrong order."], "values": {"formation_energy_eV_per_atom": -0.316, "energy_above_hull_meV_per_atom": 4, "cohesive_energy_eV_per_atom": 4.44, "band_gap_eV": 0.0, "states_at_fermi_level_per_eV_per_atom": 0.43, "unenhanced_sommerfeld_coefficient_mJ_per_K2_per_mol_of_atoms": 1.02, "density_g_per_cm3": 4.54, "volume_Å3_per_atom": 19.54, "magnetic_order": "ferrimagnetic", "kind_of_order_is_decided_in_this_method": true, "net_moment_μB_per_formula_unit": 0.83, "formation_energy_with_spin_orbit_eV_per_atom": -0.315, "band_gap_with_spin_orbit_eV": 0.0, "states_at_fermi_level_with_spin_orbit_per_eV_per_atom": 0.44, "dimensions_of_bonding": 3, "is_polar": false, "nearest_neighbours_Å": {"Co–Co": 2.16, "Sc–Co": 2.41, "Sc–Te": 3.1}, "neighbours": {"Sc1": "3 Co (1 at 2.46 and 2 at 2.69 Å), 10 Sc at 3.15 to 3.37 Å and 1 Te at 3.17 Å", "Sc2": "3 Co (1 at 2.41, 1 at 2.69 and 1 at 3.03 Å, the nearest two 74° apart), 1 Te at 3.10 Å and 9 Sc at 3.13 to 3.54 Å", "Sc3": "4 Co (2 at 2.75, 1 at 2.81 and 1 at 2.86 Å), 9 Sc at 3.13 to 3.39 Å and 1 Te at 3.47 Å", "Co1": "8 Sc (4 at 2.69 and 4 at 2.86 Å)", "Co2": "8 Sc (2 at 2.41, 4 at 2.69 and 2 at 2.81 Å) and 1 Co at 2.71 Å", "Co3": "1 Co at 2.16 Å and 8 Sc (2 at 2.46, 4 at 2.75 and 2 at 3.03 Å)", "Te": "12 Sc (4 at 3.10, 4 at 3.17 and 4 at 3.47 Å) [TeSc₁₂ icosahedron]"}, "lowest_mixture_of_other_formulas": [{"formula": "ScCo", "space_group": "Pm-3m", "share_of_atoms": 0.5, "formation_energy_eV_per_atom": -0.295, "structure_is_from": "the Materials Project"}, {"formula": "Sc6CoTe2", "space_group": "P-62m", "share_of_atoms": 0.25, "formation_energy_eV_per_atom": -0.691, "structure_is_from": "the Materials Project"}, {"formula": "Sc", "share_of_atoms": 0.25}], "energy_above_that_mixture_meV_per_atom": 4}, "structure": {"cell": {"a": 8.864, "b": 8.704, "c": 9.119}, "sites": [["Sc", "8l", 0, 0.3114, 0.3198], ["Sc", "8m", 0.1999, 0, 0.2217], ["Sc", "8n", 0.1782, 0.2735, 0], ["Co", "2a", 0, 0, 0], ["Co", "4e", 0.3471, 0, 0], ["Co", "4j", 0.5, 0, 0.3818], ["Te", "2c", 0.5, 0.5, 0]], "relaxed_in": "r²SCAN", "before_relaxation": {"source": "a guess, made by putting other elements into another crystal's structure, and relaxing or resizing it with learned potentials", "space_group": "Immm", "cell": {"a": 8.734, "b": 8.777, "c": 9.21}, "sites": [["Sc", "8l", 0, 0.3104, 0.3136], ["Sc", "8m", 0.2001, 0, 0.2217], ["Sc", "8n", 0.1792, 0.2721, 0], ["Co", "2a", 0, 0, 0], ["Co", "4e", 0.3547, 0, 0], ["Co", "4j", 0.5, 0, 0.383], ["Te", "2c", 0.5, 0.5, 0]]}}, "notes_on_the_results": {"notes": ["The relaxed crystal is itself among the listed phases, one built by analogy with a form of Y₁₂Co₅Te."]}, "run_times": {"relaxation_and_ground_state": ["The learned potential PET-OMat, first guess at the structure, which DFT may not use (18 atoms): 7 s on 4 vCPUs (AMD EPYC).", "r²SCAN single point (18 atoms, 3×3×3 k-mesh, spin-polarised): 5.2 min on 4 vCPUs (AMD EPYC).", "r²SCAN relaxation, 2 runs (spin-polarised): 37 s (18 atoms, 108 k-points, 6 steps) and 1.8 min (36 atoms, 64 k-points, 5 steps) on 16 vCPUs (AMD EPYC).", "r²SCAN single point (18 atoms, 5×5×5 k-mesh, light settings): 17 s on 4 vCPUs (AMD EPYC).", "r²SCAN single point, 18 runs (spin-polarised): from 16 s (18 atoms, 5×5×5 k-mesh, light settings) to 4.0 min (36 atoms, 96 k-points, light settings) on 16 vCPUs (AMD EPYC), summing to 20 min.", "r²SCAN single point with band energies (18 atoms, 256 k-points, bands at 153 k-points, spin-polarised): 63 s on 16 vCPUs (AMD EPYC).", "r²SCAN single point with density of states (18 atoms, 4×4×4 k-mesh, 8×8×8 k-mesh for the density of states, spin-polarised): 23 s on 16 vCPUs (AMD EPYC).", "r²SCAN+SOC single point with density of states (18 atoms, 4×4×4 k-mesh, 8×8×8 k-mesh for the density of states): 2.1 min on 16 vCPUs (AMD EPYC).", "Together these used 7.2 vCPU-hours."]}}